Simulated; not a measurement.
{"molecule": "P(vinyl)", "what": "The cross section and rate for the ionisation of vinylphosphorus by electrons, with its polarisability, in the gas", "formula": "C2H3P", "ligands": {"vinyl": "vinyl"}, "about": "Each species is calculated as one molecule in vacuum, in its lowest form found. Molecules are chosen to fill series, and some have never been made.", "note": "P(vinyl) has 1 further P–C contact at a bonding distance (1.87 Å).", "series": ["The ions of M(vinyl), in the gas", "The ions of PX, in the gas", "The ions of PHₙ(vinyl), in the gas", "The ions of P(vinyl)ₙ, in the gas"], "method": {"structure": "The lowest form found of the neutral, a singlet, from starts that the learned potential OrbMol-v2 proposed. It was relaxed in ωB97X-D3(BJ), in PySCF.", "cross_section": "The binary-encounter-Bethe (BEB) model of Kim and Rudd (Phys. Rev. A 50, 3954), a formula with no fitted constant, on the binding and kinetic energies of Hartree–Fock orbitals from PySCF 2.15.1. Those are in def2-TZVP. The level with the largest share (98%) of the orbital that ωB97X-D3(BJ)'s ion lacks is moved to ωB97M-V's vertical ionisation energy, as is any that lies above that, and the others keep Hartree–Fock's energies, which are often too deep. The rates depend strongly on those levels, so they're rougher than the peak. It's the total over all the ions that a collision gives, but leaves out excitation followed by autoionisation. Orbitals of like energies are listed together. Atoms beyond Ne have that basis uncontracted, and SBKJC core potentials, after Huo and Kim (Chem. Phys. Lett. 319, 576). Ionisation from those cores is left out.", "on_G₀W₀'s_levels": "The same sum, on ωB97X-D3(BJ)'s orbitals in that basis, with their binding energies from PySCF's G₀W₀ (density-fitted, by analytic continuation), and with no level moved. Each estimates a band of the photoelectron spectrum, without spin–orbit coupling, though beyond about 20 eV a real band often breaks up into satellites. Levels that DFT puts deeper than 40 eV only keep DFT's energies, and are marked so. A level's make-up is Löwdin's, in the free atoms' orbitals.", "dipole_and_polarisability": "ωB97M-V without its VV10 term, in PySCF, with all electrons in x2c-TZVPPall and diffuse functions. The polarisability is the electronic part alone, from the dipole in small static fields."}, "checks_against_measurements": ["On 13 measured peak cross sections of main-group molecules (etchants, CO2 and halides of Si, Ga, Ge and Sn), BEB on Hartree–Fock's levels is off by a mean of 1.54 Å² (20.6%), and it misses the limits that were set beforehand (20% in values, 50% in their differences, and 85% of those with the right sign). Its mean signed error is -9.8%, and its largest is 3.71 Å². Its differences between related molecules are 38% off, and 10 of the 11 that are clearly not zero have the right sign. On those 13, BEB on G₀W₀'s levels is off by 22.7%, and misses the limits too. On 7 more (alcohols, oxides of nitrogen and C2H2), which are too few to judge, the two are off by 12.5% and 20.6%, or 16.1% and 19.5% with a rough value for SiMe4.", "The rates, and the cross sections away from the peak, aren't checked.", "On 240 measured photoelectron bands up to 20 eV, of 50 small closed-shell molecules with no metal (matched in order), G₀W₀ is off by a mean of 0.24 eV (1.6%) and at most 1.0 eV, which passes the limit of 3% that was set beforehand. On 58 measured first bands of closed shells, many with heavy atoms, G₀W₀ is off by a mean of 0.15 eV (1.3%) and at most 0.5 eV, which passes the limit of 3% that was set beforehand. Radicals' aren't checked.", "On 16 measured polarisabilities (of hydrides, halides, three metallocenes and OsO4), ωB97M-V is off by a mean of 0.31 Å³ (3.6%), which passes the limit of 6% that was set beforehand, as do its trends. It had no case like this one, so this counts as unchecked."], "vertical_ionisation_energy_eV": {"ωB97M-V": 9.39, "PBE0-D3(BJ)": 9.42, "r²SCAN-D4": 9.39, "B2GP-PLYP-D3(BJ)": 9.53, "CCSD(T)": 9.68}, "Hartree–Fock_orbitals_[binding_eV,kinetic_eV,electrons]": [[9.3, 21.9, 2, "moved to the ionisation energy"], [10.3, 24.5, 2], [12.0, 26.2, 2], [15.8, 26.3, 2], [16.3, 24.8, 2], [19.9, 24.2, 2], [22.2, 33.1, 2], [29.8, 32.3, 2], [306.3, 436.0, 4]], "BEB_cross_section_Å²": {"10 eV": 0.116, "12 eV": 0.762, "15 eV": 1.97, "20 eV": 3.82, "30 eV": 6.42, "50 eV": 8.29, "70 eV": 8.5, "100 eV": 8.04, "200 eV": 6.13, "500 eV": 3.48, "1000 eV": 2.08}, "its_peak": {"eV": 65, "Å²": 8.51}, "BEB_rate_coefficient_for_Maxwellian_electrons_m³_per_s": {"kT = 2 eV": {"value": 3.6e-16, "with_the_methods'_highest_and_lowest_ionisation_energies": [3.2e-16, 3.6e-16]}, "kT = 3 eV": {"value": 2.6e-15, "with_the_methods'_highest_and_lowest_ionisation_energies": [2.4e-15, 2.6e-15]}, "kT = 5 eV": {"value": 1.5e-14, "with_the_methods'_highest_and_lowest_ionisation_energies": [1.4e-14, 1.5e-14]}, "kT = 10 eV": {"value": 6.7e-14, "with_the_methods'_highest_and_lowest_ionisation_energies": [6.6e-14, 6.7e-14]}}, "on_G₀W₀'s_levels": {"G₀W₀_levels_[binding_eV,kinetic_eV,electrons,make-up]": [[9.6, 23.7, 2, "44% C 2p, 40% P 3p"], [10.2, 25.7, 2, "51% C 2p, 36% P 3p"], [11.5, 26.9, 2, "44% C 2p, 40% P 3p"], [14.7, 26.5, 2, "47% C 2p, 26% P 3s"], [15.2, 24.9, 2, "65% C 2p, 26% H 1s"], [18.0, 24.7, 2, "44% C 2p, 20% H 1s"], [19.7, 33.6, 2, "37% C 2s, 28% H 1s"], [25.6, 32.5, 2, "50% C 2s"], [280.2, 435.5, 4, "99% C 1s", "DFT's"]], "BEB_cross_section_Å²": {"10 eV": 0.0742, "12 eV": 0.751, "15 eV": 1.97, "20 eV": 4.05, "30 eV": 6.89, "50 eV": 8.86, "70 eV": 9.06, "100 eV": 8.56, "200 eV": 6.5, "500 eV": 3.69, "1000 eV": 2.2}, "its_peak": {"eV": 64, "Å²": 9.08}, "BEB_rate_coefficient_for_Maxwellian_electrons_m³_per_s": {"kT = 2 eV": 3.5e-16, "kT = 3 eV": 2.6e-15, "kT = 5 eV": 1.5e-14, "kT = 10 eV": 7.2e-14}, "agreement": "Its first level, at 9.57 eV, is 2% above ωB97M-V's vertical ionisation energy. Its peak is 7% above that on Hartree–Fock's levels, and its rate at kT = 3 eV is 1% above theirs."}, "in_ωB97M-V": {"dipole_moment_D": 0.48, "mean_polarisability_Å³": 7.15}, "atoms_in_ωB97X-D3(BJ)_Å": "P 0.000 0.000 0.000; C 1.752 0.056 -0.656; C 1.024 1.252 -0.152; H 1.912 -0.050 -1.727; H 2.551 -0.368 -0.051; H 1.214 2.306 -0.025", "run_times": ["ωB97X-D3(BJ) relaxations of a neutral species, with its vibrations, and its single points in four functionals and with spin–orbit coupling, and its ions at that structure, its Hartree–Fock orbitals and its dipole in small fields, in PySCF (6 atoms): 150 s on 4 vCPUs (AMD EPYC).", "ωB97X-D3(BJ) single points of a neutral and its cation, with the neutral's Hartree–Fock orbitals and G0W0 levels, in PySCF (6 atoms): 27 s on 4 vCPUs (Intel Xeon)."]}